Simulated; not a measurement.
{"formula": "Mg2MnTiN4", "space_group": "P2/m", "property": "magnetocrystalline anisotropy and orbital moments", "method": {"name": "r²SCAN with spin–orbit coupling, in the projected form, by second variation", "program": "dft", "known_error": "On insulators with first-row d³ or high-spin d⁵ ions in our tests, it missed the measured anisotropy by up to 0.35 meV per magnetic atom. On eight of those in the DFT code, second variation missed by up to 0.13 meV, which was half of that crystal's measured value, and gave the wrong sign for one with a tiny anisotropy. r²SCAN has no unique form for spins that can tilt. On 60 random magnets with small cells, in the DFT code but with older PAW data and coarser k-meshes, the spin–orbit part in its multicollinear form, which we trust less, differed from the projected form's by a median of 21%, and had the other sign for 6. In the projected form, second variation came within 10% of self-consistent runs for 56 of the 58 of those that had both."}, "notes": ["These values belong to the calculated collinear order, which may well not be the real one, and another order would have others.", "The anisotropy is for 0 K, and includes the dipolar energy. We haven't tested the orbital moments against measurements.", "The remaining notes are on the crystal's structure and ground state.", "r²SCAN can choose the wrong magnetic order, or give one to a crystal that really has none."], "caution": "The crystal's structure or ground state is in some doubt; see the notes after the results.", "structure": {"cell": {"a": 5.114, "b": 2.974, "c": 5.246, "beta": 109.13}, "sites": [["Mg", "1a", 0, 0, 0], ["Mg", "1e", 0.5, 0.5, 0], ["Mn", "1f", 0, 0.5, 0.5], ["Ti", "1g", 0.5, 0, 0.5], ["N", "2m", 0.2368, 0, 0.7261], ["N", "2n", 0.2538, 0.5, 0.2706]], "relaxed_in": "r²SCAN", "starting_structure": "a calculated one from the Alexandria database"}, "values": {"anisotropy_constant_MJ_per_m3": 0.021, "anisotropy_energy_meV_per_magnetic_atom": 0.0098, "easy_axis": "b", "hard_axis": "[401]", "direction_is_clear_of_the_known_error": false, "orbital_moments_μB": {"spins along b": {"Mn": -0.009}, "spins along [0.08 0 1]": {"Mn": -0.011}}}, "ground_state": {"method": "r²SCAN", "program": "dft", "energy_above_hull_meV_per_atom": 22, "magnetic_order": "antiferromagnetic"}, "notes_on_the_results": {"notes": ["In the calculated order, spins are parallel out to 2.97 Å, and opposed in all of the Mn–Mn pairs at 5.11 Å and in all at 5.25 Å. The real crystal's pattern can be another.", "Spin–orbit coupling is added to the collinear state by second variation. In r²SCAN the spin moments within atomic spheres are Mn ±2.60 μB. Without spin–orbit coupling, and on a rough k-mesh, the gap is about 0.7 eV.", "The easiest direction comes out as b. Spins along [0.08 0 1] cost 0.0098 meV per magnetic atom more, and along [401], the hardest, 0.0512. The barrier between the first two is K = 0.0209 MJ/m³, to within about 0.0010 from the k-points and their smearing. K is less than semilocal functionals usually miss by in an insulator, so which direction is easier isn't settled.", "In meV per magnetic atom, the energy along [0.08 0 1] less that along b is made of −0.051 from spin–orbit coupling in second variation and +0.060 from the dipolar fields between the atoms (without a sample's shape). Half the change in each element's spin–orbit energy is Mg +0.000, Mn −0.051, Ti +0.000, N +0.000. That splits what two elements cause together equally between them, and would add up to the first part if second order were exact.", "Orbital moments are means over a site's atoms, projected on orthogonalised (Löwdin) atomic orbitals, in second variation, and positive where parallel to the atom's spin.", "The dipolar part is summed over the spin density of the run without spin–orbit coupling. It leaves out each atom's field on itself, taking an atom to be all the points that lie nearest to it. With touching spheres as the atoms, it would be +0.058 meV per magnetic atom, in place of +0.060.", "In its projected form, r²SCAN sees the spin density only along the direction that is being tested, so a tilt of the spins away from that direction has no exchange field.", "The finest k-mesh has 1,080 points, with a smearing of 0.05 eV. The directions are compared by their free energies at that smearing. The PAW data and the cutoff, of 561 eV, are the defaults of the DFT code.", "The remaining notes are on the crystal's structure and ground state.", "Without a U, the gap in r²SCAN of a compound with moments on an open d shell can be several times too narrow."]}, "run_times": {"this_property": ["r²SCAN single point (16 atoms, 135 k-points, spin-polarised): 52 s on 4 vCPUs (Intel Xeon).", "NumPy and SciPy, dipolar sum over the spin density: 14 s on 4 vCPUs (Intel Xeon).", "r²SCAN single point with force-theorem magnetic anisotropy, continued from the converged state (16 atoms, 135 k-points, 1,080-point k-mesh for the non-self-consistent bands, spin-polarised): 8.6 min on 4 vCPUs (Intel Xeon).", "Together these used 39 vCPU-minutes."]}}